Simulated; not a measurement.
{"material": "amorphous SiO₂/largely crystalline HfO₂ with an oxide layer of Ba", "family": "dipole layers between amorphous silica and largely crystalline hafnia", "design": {"dopant": "Ba", "codopant": null, "share": 50}, "added_cations_1e14_per_cm2": {"Ba": 7.26}, "method": "Learned potentials made this structure. NEP89 quenched the two films, and PET-MAD relaxed them, and then, with every mass set to 25 u, melted the middle of the stack at 5000 K, held it at 3200 K for 4.5 ps, cooled it to 1400 K in 9 ps and then to 100 K, and relaxed it. r²SCAN at 500 eV (PAW, Γ point, dipole correction) then relaxed it for up to 12 steps, towards 0.12 eV/Å. Atoms tagged 0 stayed where the potentials put them, and those tagged 2 moved as one body. The undoped stacks' and crystalline oxides' values were calculated beforehand in the DFT code, with the same PAW files. A threshold shift is the vacuum step of a blank, which is the same stack with a layer of HfO₂, less this stack's.", "check_against_measurements": "This method missed its check: for six elements, differences between mean shifts were 0.32 V off, where 0.25 was allowed and predicting no change gives 0.44. That supports a large change's direction, and not its size. The other quantities are unchecked. No measured shift was compared for Ba.", "limits": "There is no silicon channel, gate metal or fixed charge, and the layer was put at the interface by hand. The potentials have no explicit long-range electrostatics. PET-MAD's energies favour large dipoles more than r²SCAN's do, so it probably exaggerates differences between layers. The slab's free faces can set its gap. The melt's height is fixed by an assumed volume for each oxide, which the added thickness mostly repeats.", "note": "This is one small glass. Its step scatters from glass to glass by 0.6 to 1.2 V, depending on the layer, so only the mean of many is a prediction. A state's shares are as the DFT code divides it among the atoms, and another division would give other shares.", "zero_of_the_shifts": "The blank only adds HfO₂ to HfO₂, which should shift nothing, yet its vacuum step lies 0.26 ± 0.05 V from that of the stack with no layer, for an unknown cause. So the zero of these shifts is unsure by about that much, and those from the blank were mostly more negative than the measured ones.", "threshold_shift_of_all_cells_V": {"mean": -1.329, "standard_error": 0.079, "cells": 126, "mean_from_the_stack_with_no_layer": -1.066}, "r2SCAN": {"vacuum_step_hafnia_less_silica_eV": 0.188, "slab_gap_eV": 3.772, "highest_filled_state_shares": {"O": 0.94, "Si": 0.0, "Hf": 0.05, "Ba": 0.01}, "lowest_empty_state_shares": {"O": 0.67, "Si": 0.25, "Hf": 0.01, "Ba": 0.08}, "threshold_shift_V": -1.979, "largest_force_left_eV_per_angstrom": 0.743, "dopants": {"Ba": {"effective_coordination_number": 5.41, "oxygen_bond_angstrom": 2.672, "share_of_its_oxygens_on_Si": 0.47, "share_of_its_oxygens_on_Hf": 0.57}}, "Si_O_Si_bridges": 44, "oxygens_on_one_Si": 8, "O_O_bonds": 0}, "structure_from_the_learned_potentials": {"cell_angstrom": [10.5, 10.5, 30.0], "elements": "O O Si O Si O Si O O O O Si O Si O O Si O O O O O O Si O O O O Si O O O Si Si Si O O Si O O Si O Si O O Si Si O O Si O Si Si O Si Si O O O O O O O O O O O Si O O Si Si Hf O O Hf O Hf Hf O O O O O O Hf O Hf O O O O O Hf Hf O Hf Hf O O Hf Hf O O Hf Hf Hf O O Hf O Hf O O O O O O Hf Hf O O O Hf O Hf O O O O O O O O O O O O Hf O O O Hf Hf Ba Ba O O Ba O Ba O O Ba O Ba O Ba O Ba", "tags": "1110001100010010101011111100111101111010010011000101000010111001101101012222221122122222112122221221112112112121112222121212112111211111211211211111111111111111", "positions_angstrom": [[1.063, 2.742, 11.316], [3.316, 5.625, 9.981], [0.423, 6.284, 11.046], [10.055, 2.446, 9.147], [4.059, 4.326, 6.197], [10.076, 6.903, 7.989], [3.279, 6.469, 11.34], [6.698, 1.605, 12.343], [9.13, 8.247, 6.11], [6.52, 6.773, 7.952], [8.006, 0.011, 6.042], [4.496, 9.199, 10.95], [5.602, 4.932, 6.131], [1.937, 6.441, 5.889], [1.002, 7.348, 9.951], [5.473, 0.71, 6.78], [6.01, 5.302, 11.954], [7.048, 4.171, 8.184], [7.126, 6.467, 12.05], [9.766, 10.467, 7.895], [8.787, 0.597, 10.461], [5.603, 8.392, 10.082], [4.012, 0.169, 10.303], [4.058, 1.596, 9.446], [5.89, 4.617, 10.482], [9.776, 6.993, 11.929], [3.003, 5.303, 5.351], [2.064, 6.485, 7.514], [8.166, 1.758, 11.562], [6.974, 2.219, 14.894], [1.377, 4.144, 8.946], [4.524, 5.967, 12.266], [3.913, 1.186, 6.624], [8.235, 7.589, 11.624], [6.593, 3.445, 9.575], [4.864, 9.481, 12.511], [1.776, 6.129, 12.023], [9.46, 9.825, 6.405], [7.84, 2.981, 10.506], [7.665, 1.368, 8.237], [1.809, 9.397, 6.147], [8.073, 7.725, 9.984], [6.841, 5.403, 7.129], [6.835, 9.361, 8.156], [8.253, 8.884, 12.521], [0.422, 3.468, 10.068], [6.793, 7.977, 9.011], [0.389, 10.054, 5.621], [3.007, 0.001, 5.914], [3.797, 9.389, 13.846], [3.948, 2.685, 5.905], [2.954, 4.295, 9.146], [1.074, 7.456, 8.35], [0.328, 6.162, 5.584], [9.141, 1.09, 8.911], [9.542, 6.713, 6.462], [4.202, 0.269, 14.695], [3.537, 4.511, 7.678], [5.577, 2.168, 9.305], [4.301, 8.24, 14.825], [10.242, 4.875, 10.657], [3.166, 1.264, 8.069], [1.465, 8.93, 7.709], [2.104, 1.975, 14.494], [3.311, 8.066, 11.024], [2.218, 7.992, 5.385], [9.289, 1.886, 12.675], [6.216, 2.663, 13.571], [8.254, 5.712, 6.349], [3.384, 2.962, 9.999], [6.946, 0.243, 7.286], [3.662, 1.836, 14.849], [9.778, 8.734, 24.212], [2.774, 2.237, 22.643], [8.023, 4.641, 24.638], [8.026, 0.827, 23.123], [9.772, 2.239, 22.64], [4.525, 0.827, 23.126], [4.225, 3.115, 18.336], [7.904, 5.847, 21.045], [2.774, 7.485, 22.626], [1.026, 9.879, 24.644], [9.757, 1.397, 18.997], [8.029, 9.883, 24.644], [9.776, 4.958, 22.824], [6.276, 8.736, 24.216], [6.274, 10.212, 22.834], [1.027, 6.072, 23.106], [5.171, 3.599, 20.182], [6.039, 7.213, 19.087], [4.522, 9.882, 24.649], [1.495, 5.864, 15.767], [9.781, 7.485, 22.624], [2.776, 3.49, 24.224], [6.275, 3.494, 24.219], [8.023, 2.197, 24.595], [2.707, 0.298, 20.269], [9.774, 3.491, 24.222], [9.777, 10.212, 22.828], [5.851, 1.706, 18.464], [5.779, 8.337, 20.707], [9.596, 2.664, 20.44], [4.527, 2.195, 24.6], [2.542, 10.104, 18.385], [6.414, 5.218, 19.695], [1.026, 0.826, 23.122], [9.818, 10.029, 20.16], [1.074, 6.236, 20.966], [1.026, 7.436, 24.582], [9.67, 6.233, 20.082], [1.026, 4.635, 24.64], [0.898, 5.017, 17.445], [2.861, 1.97, 19.222], [4.61, 0.854, 21.02], [6.276, 4.958, 22.818], [8.028, 7.443, 24.577], [6.271, 2.238, 22.639], [2.777, 4.955, 22.826], [2.73, 7.276, 20.452], [8.026, 6.076, 23.104], [2.717, 4.383, 17.867], [4.527, 4.639, 24.64], [4.585, 6.385, 20.935], [2.775, 8.734, 24.214], [1.196, 8.965, 20.21], [7.858, 8.14, 18.334], [1.021, 2.192, 24.596], [7.162, 8.728, 16.624], [8.911, 8.192, 20.243], [2.775, 7.277, 18.466], [6.278, 7.488, 22.625], [3.941, 8.971, 20.501], [1.19, 9.209, 16.208], [4.589, 2.642, 13.765], [10.317, 4.28, 19.51], [7.743, 3.358, 19.965], [4.529, 7.442, 24.577], [8.183, 0.914, 21.01], [6.287, 1.863, 20.397], [2.776, 10.21, 22.83], [0.825, 0.9, 20.992], [6.753, 9.551, 19.47], [4.526, 6.074, 23.105], [1.192, 8.558, 18.01], [1.136, 1.346, 17.038], [4.141, 6.238, 16.435], [3.954, 2.187, 16.412], [9.761, 9.405, 18.242], [0.685, 7.763, 14.396], [0.118, 6.758, 18.262], [4.934, 10.041, 17.379], [2.303, 9.413, 13.293], [6.468, 4.208, 13.06], [7.87, 3.218, 17.14], [10.358, 3.652, 16.479], [0.448, 3.701, 13.791], [8.146, 6.04, 18.534], [7.009, 9.947, 14.336], [5.696, 4.616, 17.86], [0.808, 0.336, 11.804]]}, "structure_after_r2SCAN": {"cell_angstrom": [10.5, 10.5, 30.0], "elements": "O O Si O Si O Si O O O O Si O Si O O Si O O O O O O Si O O O O Si O O O Si Si Si O O Si O O Si O Si O O Si Si O O Si O Si Si O Si Si O O O O O O O O O O O Si O O Si Si Hf O O Hf O Hf Hf O O O O O O Hf O Hf O O O O O Hf Hf O Hf Hf O O Hf Hf O O Hf Hf Hf O O Hf O Hf O O O O O O Hf Hf O O O Hf O Hf O O O O O O O O O O O O Hf O O O Hf Hf Ba Ba O O Ba O Ba O O Ba O Ba O Ba O Ba", "tags": "1110001100010010101011111100111101111010010011000101000010111001101101012222221122122222112122221221112112112121112222121212112111211111211211211111111111111111", "positions_angstrom": [[0.876, 3.251, 11.316], [3.192, 5.544, 9.95], [0.299, 6.354, 10.925], [10.055, 2.446, 9.147], [4.059, 4.326, 6.197], [10.076, 6.903, 7.989], [3.163, 6.41, 11.291], [6.534, 1.538, 12.205], [9.13, 8.247, 6.11], [6.52, 6.773, 7.952], [8.006, 0.011, 6.042], [4.458, 9.127, 10.927], [5.602, 4.932, 6.131], [1.937, 6.441, 5.889], [0.93, 7.493, 9.944], [5.473, 0.71, 6.78], [5.864, 5.239, 11.926], [7.048, 4.171, 8.184], [7.015, 6.369, 12.024], [9.766, 10.467, 7.895], [8.734, 0.615, 10.446], [5.599, 8.37, 10.064], [4.045, 0.124, 10.28], [4.04, 1.556, 9.456], [5.773, 4.605, 10.428], [9.644, 6.891, 11.914], [3.003, 5.303, 5.351], [2.064, 6.485, 7.514], [8.04, 1.744, 11.529], [6.6, 2.062, 14.787], [1.342, 4.077, 8.763], [4.385, 5.9, 12.238], [3.913, 1.186, 6.624], [8.112, 7.518, 11.633], [6.536, 3.457, 9.554], [4.786, 9.325, 12.514], [1.63, 6.127, 11.913], [9.46, 9.825, 6.405], [7.774, 2.998, 10.489], [7.665, 1.368, 8.237], [1.809, 9.397, 6.147], [8.047, 7.686, 9.988], [6.841, 5.403, 7.129], [6.835, 9.361, 8.156], [8.1, 8.8, 12.533], [0.29, 3.669, 9.921], [6.793, 7.977, 9.011], [0.389, 10.054, 5.621], [3.007, 0.001, 5.914], [3.497, 9.382, 13.621], [3.948, 2.685, 5.905], [2.889, 4.214, 9.113], [1.074, 7.456, 8.35], [0.328, 6.162, 5.584], [9.141, 1.09, 8.911], [9.542, 6.713, 6.462], [3.87, 0.211, 14.53], [3.537, 4.511, 7.678], [5.521, 2.194, 9.256], [3.357, 8.135, 14.627], [10.072, 5.117, 10.206], [3.166, 1.264, 8.069], [1.465, 8.93, 7.709], [1.726, 1.898, 14.034], [3.296, 7.977, 10.904], [2.218, 7.992, 5.385], [9.116, 1.944, 12.669], [5.931, 2.538, 13.432], [8.254, 5.712, 6.349], [3.271, 2.877, 10.007], [6.946, 0.243, 7.286], [3.247, 1.768, 14.534], [8.805, 8.619, 23.901], [1.802, 2.122, 22.332], [7.05, 4.526, 24.327], [7.054, 0.711, 22.812], [8.8, 2.124, 22.329], [3.552, 0.711, 22.815], [3.429, 3.03, 18.027], [6.941, 5.814, 20.755], [1.802, 7.369, 22.315], [0.053, 9.763, 24.333], [8.845, 1.366, 18.659], [7.056, 9.768, 24.333], [8.804, 4.842, 22.513], [5.304, 8.62, 23.905], [5.302, 10.096, 22.523], [0.055, 5.957, 22.795], [4.233, 3.485, 19.91], [5.083, 7.067, 18.77], [3.55, 9.767, 24.338], [0.815, 5.961, 15.494], [8.808, 7.37, 22.313], [1.804, 3.375, 23.913], [5.303, 3.378, 23.908], [7.051, 2.082, 24.284], [1.761, 0.208, 19.919], [8.802, 3.376, 23.911], [8.805, 10.096, 22.517], [5.029, 1.61, 18.198], [4.8, 8.206, 20.396], [8.714, 2.564, 20.169], [3.555, 2.08, 24.289], [1.569, 9.981, 18.017], [5.49, 5.084, 19.477], [0.053, 0.71, 22.811], [8.823, 9.958, 19.861], [0.121, 6.143, 20.656], [0.053, 7.321, 24.271], [8.729, 6.13, 19.804], [0.054, 4.52, 24.329], [0.222, 5.168, 17.176], [2.013, 1.822, 18.804], [3.656, 0.742, 20.695], [5.303, 4.843, 22.507], [7.056, 7.327, 24.266], [5.298, 2.122, 22.328], [1.805, 4.84, 22.515], [1.73, 7.214, 20.131], [7.054, 5.96, 22.793], [1.974, 4.343, 17.556], [3.555, 4.524, 24.329], [3.597, 6.305, 20.614], [1.803, 8.618, 23.903], [0.226, 8.898, 19.857], [6.935, 7.966, 18.062], [0.049, 2.077, 24.286], [6.192, 8.515, 16.356], [7.978, 8.1, 19.937], [1.646, 7.104, 18.133], [5.305, 7.373, 22.314], [2.98, 8.878, 20.109], [0.011, 9.329, 15.87], [4.293, 2.52, 13.505], [9.374, 4.195, 19.268], [6.824, 3.272, 19.784], [3.557, 7.326, 24.266], [7.247, 0.779, 20.689], [5.369, 1.757, 20.134], [1.803, 10.094, 22.519], [-0.129, 0.826, 20.666], [5.804, 9.397, 19.169], [3.554, 5.959, 22.794], [0.13, 8.55, 17.653], [0.413, 1.412, 16.691], [3.536, 6.28, 16.384], [3.315, 2.183, 16.093], [8.71, 9.35, 17.93], [0.538, 7.982, 14.011], [-0.919, 6.737, 17.955], [4.093, 9.988, 17.171], [2.151, 9.603, 12.797], [6.26, 4.1, 13.005], [7.243, 3.281, 17.024], [9.741, 3.754, 16.231], [0.069, 3.962, 13.729], [7.207, 5.877, 18.274], [7.027, 9.95, 14.44], [4.898, 4.481, 17.607], [0.834, 0.805, 11.706]]}, "run_times": ["melt and quench of 2 cells with the learned potential PET-MAD, 64 runs (160 atoms): 2,282 to 7,462 s each on 4 vCPUs (AMD EPYC, Intel Xeon).", "r²SCAN relaxation, 126 runs (160 atoms): 100 to 864 s each on 16 vCPUs (AMD EPYC, Intel Xeon).", "HSE06 single point, 4 runs (160 atoms): 441 to 710 s each on 16 vCPUs (AMD EPYC, Intel Xeon)."]}